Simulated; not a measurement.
{"formula": "KEuGeS4", "space_group": "P2_1", "property": "band gap", "method": {"name": "HSE06, without phonons or spin–orbit coupling", "program": "dft", "known_error": "We have no test on trivalent europium, whose empty 4f level may set the gap, and in our tests on three chalcogenides of divalent europium, whose gaps start from 4f levels, HSE06 was 1 to 1.5 eV narrower than the measured gap."}, "notes": ["The least direct gap is taken within one spin.", "HSE06's band edges were sought on its k-mesh, at points where the ground state's bands lie at or near their edges, and where its own levels pointed to a narrower gap. So a place that symmetry doesn't fix is usually taken from those bands, and is only rough.", "HSE06 with spin–orbit coupling isn't set up here for magnets.", "Spin–orbit coupling, which is left out, splits a partly filled f shell, and may change this gap markedly.", "Coordinates of k are in the reciprocal axes of the conventional cell.", "The remaining notes are on the crystal's structure and ground state.", "r²SCAN can make the volume of a compound of divalent Eu 5% too small. It also binds trivalent Eu too weakly, by about 0.6 eV for each Eu atom beyond its usual error, in our test against measurement."], "caution": "The crystal's structure or ground state is in some doubt; see the notes after the results.", "values": {"band_gap_eV": 0.78, "gap_type": "indirect", "valence_top_at": "Γ", "conduction_bottom_at": "near k = (0, 0.33, 0.5)", "least_direct_gap_eV": 0.82, "least_direct_gap_at": "zone-boundary point k = (0, 0, 0.5)", "band_gap_with_spin_orbit_eV": null}, "measured": ["Measured: band gap 1.71 eV (monoclinic).", "Measured: band gap 1.71 eV."], "structure": {"cell": {"a": 6.617, "b": 6.665, "c": 8.521, "beta": 107.71}, "sites": [["K", "2a", 0.2358, 0, 0.4363], ["Eu", "2a", 0.2658, 0.9743, 0.9426], ["Ge", "2a", 0.2807, 0.5188, 0.1831], ["S", "2a", 0.0742, 0.5728, 0.9283], ["S", "2a", 0.0842, 0.5246, 0.3478], ["S", "2a", 0.4739, 0.2568, 0.7704], ["S", "2a", 0.4785, 0.2459, 0.212]], "relaxed_in": "r²SCAN+rVV10", "starting_structure": "a measured one from the Crystallography Open Database"}, "ground_state": {"method": "r²SCAN+rVV10", "program": "dft", "energy_above_hull_meV_per_atom": 18, "band_gap_eV": 0.0, "magnetic_order": "ferromagnetic", "kind_of_order_is_decided_in_this_method": false}, "notes_on_the_results": {"notes": ["Both edges belong to the majority spin.", "The structure was relaxed as a metal's, since r²SCAN+rVV10 leaves it no gap.", "The remaining notes are on the crystal's structure and ground state.", "Its Eu has a moment of about 6 μB, which marks it as trivalent, or nearly so. The real trivalent ion has no moment in its ground state, since its orbital moment, which is left out here, cancels its spin. r²SCAN+rVV10 also puts its one empty majority-spin 4f level at or just above the Fermi level, which closes any real gap or makes it far too narrow.", "The magnetic order is undecided, since the lowest states are too close to rank with confidence.", "r²SCAN puts europium's filled 4f states too high, which often closes a gap, and then makes its magnetic order unreliable. In that functional the crystal's electrons nearly fill whole bands, so the real one may well be a semiconductor.", "r²SCAN+rVV10 can choose the wrong magnetic order in a metal."]}, "run_times": {"this_property": ["HSE06 single point with band energies, 2 runs (14 atoms, 54 k-points, spin-polarised): 91 s (bands at 5 k-points) and 1.9 min (bands at 11 k-points) on 32 vCPUs (AMD EPYC).", "PBEsol+U single point, 2 runs (14 atoms, 12 k-points, spin-polarised): 18 to 23 s each on 4 vCPUs.", "PBEsol+U search for the lowest filling of the orbitals (14 atoms, 12 k-points, spin-polarised, light settings): 2.8 min on 4 vCPUs (Intel Xeon).", "HSE06 single point with band energies (14 atoms, 54 k-points, bands at 11 k-points, spin-polarised): 16 min on 32 vCPUs (AMD EPYC).", "Together these used 10 vCPU-hours."]}}